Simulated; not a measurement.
{"material": "amorphous B₇₃H₂₇ at 1.311 g/cm³", "family": "covalent amorphous films", "design": {"base": "B", "second": "H", "second_percent": 27, "third": null, "third_percent": 0, "fourth": null, "fourth_percent": 0, "packing": 62}, "nominal_atomic_percent": {"B": 73.0, "H": 27.0}, "method": "Learned potentials (NEPs) cooled 6 melts of about 122 atoms (starting temperature 1900 to 2300 K) at 4.5 to 18 K/ps, at the design's density. Of several coolings of each, the amorphous one of lowest energy was annealed by the learned potential PET-MAD. The amorphous ones were 6 from NEP89. r²SCAN+rVV10 then relaxed each glass's atoms at 0 K. Springs hindered gas molecules from forming while it was hot, and where there is Si they also hinder any O from bonding to C or H. The density is an input. So fast a quench leaves far more dangling bonds than a real film has, and the composition may really crystallise or unmix. VASP then calculated the cells in r²SCAN+rVV10 at one k-point, without spin. A cell counts as relaxed if no force is over 0.15 eV/Å. A learned potential proposes how the ions follow a strain or a field, and directions in which it slides are pinned. That can leave one cell's modulus a fifth too high. The moduli are Voigt's averages, an upper bound. Neighbours are counted within 0.4 Å of the sum of their covalent radii but not across four-membered rings, and their means are over the atoms other than hydrogen. The mean bond length averages each kind of bond's median, and leaves out bonds to hydrogen. The formation energy is from the elements' crystals and molecules, whose runs had their own cutoff and k-meshes, with no correction. The electrons' responses are plain r²SCAN's. The spectrum is of independent electrons on a finer mesh, with the empty bands raised by HSE06's shift. The index is at 633 nm, from ε∞ in a finite field, with that spectrum's dispersion. A defect's absorption can pull a cell's index below √ε∞.", "check_against_measurements": {"summary": "Against measurements on deposited films, at their measured densities, this method's mean error, and its root-mean-square error in a change, were: Young's modulus 15% high and 31% (9 cases, and 4 with no value); index 31% high and 76% (10 cases, and 7 with no value); dielectric constant κ 4% low and 23% (13 cases, and 1 with no value). Over amorphous materials of all sorts, they were 1% high and 2% for 50 bond lengths, and 1% high and 13% for 53 coordination numbers. The index did no better than predicting no change. No formation energy or thermal conductivity was compared.", "properties": {"Young's modulus": {"bar": "missed, with an error in a change of 31%, against a bar of 22% and 143% for predicting no change", "least_change_taken_as_resolved": "37%"}, "dielectric constant κ": {"bar": "missed, with an error in a change of 23%, against a bar of 15% and 40% for predicting no change", "least_change_taken_as_resolved": "27%"}, "mean bond length": {"bar": "missed, with an error in a change of 2.7% among films, against a bar of 2% and 22% for predicting no change", "least_change_taken_as_resolved": "4%"}, "mean coordination number": {"bar": "missed, with an error in a change of 13% (15% among films), against a bar of 10% and 69% for predicting no change", "least_change_taken_as_resolved": "17%"}}, "failed": {"refractive index": "an error in a change of 76%, against a bar of 3.5% and 18% for predicting no change"}}, "caution": "Some of these results are doubtful; see the notes after them.", "density_g_per_cm3": {"mean": 1.311, "standard_error": 0.0, "cells": 3}, "youngs_modulus_gpa": {"mean": 62.916, "standard_error": 1.394, "cells": 3}, "mean_coordination": {"mean": 5.955, "standard_error": 0.043, "cells": 3}, "mean_bond_length_angstrom": {"mean": 1.793, "standard_error": 0.004, "cells": 3}, "formation_energy_ev_per_atom": {"mean": 0.122, "standard_error": 0.005, "cells": 3}, "pressure_gpa": {"mean": -1.564, "standard_error": 0.553, "cells": 3}, "reuss_lower_bound_on_youngs_modulus_gpa": 47.638, "neighbours": {"B": {"B": {"number": 5.566, "median_distance_angstrom": 1.793}, "H": {"number": 0.39, "median_distance_angstrom": 1.189}}, "H": {"B": {"number": 1.051, "median_distance_angstrom": 1.189}}}, "notes_on_the_results": {"remarks": ["At this density 3 of the 6 melts ended with a large hole, or with no network that runs through the cell in all three directions, and are left out.", "Cell 1 gave no response to a field. Its ε∞ was very uneven or far too large, as a level in the gap can make it, and is left out.", "Cell 2 gave no response to a field. Its ε∞ was very uneven or far too large, as a level in the gap can make it, and is left out.", "Cell 4 gave no response to a field. Its ε∞ was very uneven or far too large, as a level in the gap can make it, and is left out.", "The cells that count have small voids, as 2% of their volume lies over 2.5 Å from any atom.", "HSE06's highest filled and lowest empty levels at Γ, which may be a defect's, lie 0.73, 1.72, 1.22 eV apart in the cells. It puts the six levels on each side of the gap 0.58 eV further apart, on average, than r²SCAN does."]}, "run_times": ["melt and quenches on learned NEPs in LAMMPS, and an anneal on PET-MAD-S 1.6, 6 runs (122 atoms): 5,462 to 7,331 s each on 4 vCPUs (AMD EPYC).", "r²SCAN+rVV10 relaxation in VASP, 3 runs (122 atoms): 721 to 1,411 s each on 16 vCPUs (AMD EPYC, Intel Xeon).", "r²SCAN response to a field in VASP, 3 runs (122 atoms): 459 to 1,685 s each on 16 vCPUs (AMD EPYC, Intel Xeon).", "r²SCAN response to a field in VASP (again, by damped steps, as the Born charges had missed their sum rule), 3 runs (122 atoms): 1,265 to 2,223 s each on 16 vCPUs (AMD EPYC, Intel Xeon).", "r²SCAN+rVV10 force constants in VASP, 2 runs (122 atoms): 764 to 946 s each on 16 vCPUs (AMD EPYC).", "r²SCAN+rVV10 elastic constants in VASP, 3 runs (122 atoms): 873 to 2,315 s each on 16 vCPUs (AMD EPYC, Intel Xeon).", "HSE06 levels in VASP, 3 runs (122 atoms): 57 to 78 s each on 16 vCPUs (AMD EPYC, Intel Xeon).", "r²SCAN optical spectrum in VASP, 3 runs (122 atoms): 273 to 320 s each on 16 vCPUs (AMD EPYC, Intel Xeon).", "r²SCAN+rVV10 force constants in VASP, with no result: 449 s on 16 vCPUs (AMD EPYC)."]}